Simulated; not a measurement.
{"formula": "VO2", "space_group": "P4/ncc", "property": "a calculation that gave no result", "of": {"calculation": "a swap", "settings": {"elements": "electronegative"}}, "method": {"name": "a swap, for the crystal as relaxed in r²SCAN+U (U = 1 eV on V)", "program": "dft"}, "notes": ["The remaining notes are on the crystal's structure and ground state.", "r²SCAN+U can choose the wrong magnetic order, or give one to a crystal that really has none.", "A U can give moments to a compound with one d electron that really has none, as it does the metal SrVO₃, and VO₂, whose ions really pair."], "caution": "The crystal's structure or ground state is in some doubt; see the notes after the results.", "structure": {"origin_choice": 2, "cell": {"a": 8.463, "c": 7.63}, "sites": [["V", "16g", 0.0475, 0.7272, 0.1256], ["O", "16g", 0.0905, 0.0889, 0.3757], ["O", "16g", 0.0981, 0.744, 0.3756]], "relaxed_in": "r²SCAN+U (U = 1 eV on V)", "starting_structure": "a calculated one from the Materials Project"}, "ground_state": {"method": "r²SCAN+U", "program": "dft", "energy_above_hull_meV_per_atom": 15, "magnetic_order": "antiferromagnetic"}, "notes_on_the_results": {"notes": ["The calculation didn't finish.", "The remaining notes are on the crystal's structure and ground state.", "The crystal lies 15 meV per atom above another structure of this formula, one from our own calculations in space group P2_1/c.", "Another structure of this formula, a measured one (COD 3000344) in space group P2_1/c, lies 6 meV per atom below the crystal."]}, "run_times": {"this_calculation": ["The learned potential PET-OMat, relaxations of a supercell with an antisite pair (96 atoms, 4 defect positions): 2.1 min on 16 vCPUs (AMD EPYC).", "r²SCAN+U relaxation in a fixed cell, 2 runs (96 atoms, 2×2×2 k-mesh, spin-polarised): 16 min (42 steps) and 29 min (43 steps) on 16 vCPUs (AMD EPYC).", "r²SCAN+U single point, 4 runs (spin-polarised): from 18 s (48 atoms, 16 k-points) to 4.0 min (96 atoms, 2×2×2 k-mesh) on 16 vCPUs (AMD EPYC), summing to 5.8 min.", "r²SCAN+U relaxation in a fixed cell, with its SCF unconverged, 2 runs (96 atoms, 2×2×2 k-mesh, spin-polarised): 16 to 18 min each on 16 vCPUs (AMD EPYC).", "r²SCAN+U relaxation in a fixed cell, unfinished, 2 runs (96 atoms, 2×2×2 k-mesh, spin-polarised): 5.0 h each on 32 vCPUs (AMD EPYC).", "Together these used 343 vCPU-hours."]}}